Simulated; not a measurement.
{"formula": "HfRuGa5", "space_group": "P4/mmm", "property": "plasma frequency and Fermi velocity", "method": {"name": "r²SCAN", "program": "The DFT code and BoltzTraP2 26.3.1", "known_error": "In our tests on 28 metals, its plasma frequencies missed the measured ones by 13% in the median and were mostly too high, most of all in the magnets Fe and FeSn, at 1.7 and 2.6 times the measured."}, "notes": ["BoltzTraP2 interpolated the bands from 432 irreducible k-points. The sums over the Fermi surface are at 300 K, without spin–orbit coupling. The plasma frequency is Drude's, unscreened. All electrons are taken to have one mean free path λ, which isn't calculated. Correlations that make electrons heavier are left out."], "structure": {"cell": {"a": 4.186, "c": 6.665}, "sites": [["Hf", "1a", 0, 0, 0], ["Ru", "1b", 0, 0, 0.5], ["Ga", "1c", 0.5, 0.5, 0], ["Ga", "4i", 0, 0.5, 0.2968]], "relaxed_in": "r²SCAN", "starting_structure": "a calculated one from the Alexandria database"}, "values": {"plasma_frequency_eV": 5.46, "rms_fermi_velocity_1e5_m_per_s": 7.21, "resistivity_times_mean_free_path_1e-16_ohm_m2": 12.4, "lowest_plasma_frequency_eV": 4.71, "highest_plasma_frequency_eV": 5.8, "resistivity_times_mean_free_path_along_best_axis_1e-16_ohm_m2": 10.9, "resistivity_times_mean_free_path_along_worst_axis_1e-16_ohm_m2": 17.2}, "ground_state": {"method": "r²SCAN", "program": "dft", "energy_above_hull_meV_per_atom": 45, "magnetic_order": "none"}, "notes_on_the_results": {"notes": ["The plasma frequency is 5.80 eV in the ab plane and 4.71 along c, with a root mean square of 5.46. On their own k-mesh, these sums have 0.37 states per eV and atom at the Fermi level.", "The resistivity times λ is 10.9 × 10⁻¹⁶ Ω m² in the ab plane and 17.2 along c, with a harmonic mean of 12.4."]}, "run_times": {"this_property": ["r²SCAN single point with band energies, 2 runs (7 atoms, 384 k-points): 13 s (bands at 75 k-points) and 14 s (bands at 168 k-points) on 4 vCPUs (AMD EPYC).", "r²SCAN single point with band energies, 3 runs (7 atoms, 384 k-points): from 10 s (bands at 432 k-points) to 14 s (bands at 320 k-points) on 16 vCPUs (AMD EPYC), summing to 35 s.", "BoltzTraP2, band interpolation and Boltzmann transport, 3 runs (7 atoms, 4 bands): from 8 s (75 irreducible k-points) to 9 s (432 irreducible k-points) on 4 vCPUs (AMD EPYC), summing to 25 s.", "Together these used 13 vCPU-minutes."]}}